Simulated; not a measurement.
{"formula": "LaCo8Si5", "space_group": "I4/mcm", "property": "Bader charges", "method": {"name": "r²SCAN, with Bader's analysis of the density", "program": "our DFT code", "known_error": "In our tests on over 100 crystals, our DFT code's and VASP's mean charges of an element differed by 0.01 e in the median, and by about 0.3 e at most, in perchlorates, where our DFT code's match a calculation with all the electrons."}, "notes": ["Sites are numbered by element in the order of the structure's list, and are given only where an element's atoms differ by 0.05 e or more.", "A Bader charge is not an oxidation state: in a salt it's usually smaller, and in an alloy it also counts how the atoms share the space.", "Our own script averages the atoms' charges, and gives any maximum of the density on a bond between two like atoms of a non-metal or metalloid to those atoms.", "Electrons between the atoms, as in an electride, count as an atom's unless the density has a maximum there.", "The remaining notes are on the crystal's structure and ground state.", "r²SCAN puts the magnetic metals Cr, Fe and Co too low in energy beside many of their compounds, so one that has been made can seem unstable, most of all where that element is among its competing phases.", "r²SCAN can give a metal moments that are too large, or that the real one lacks, and can choose the wrong order."], "structure": {"cell": {"a": 7.768, "c": 11.58}, "sites": [["La", "4a", 0, 0, 0.25], ["Co", "16k", 0.0602, 0.2015, 0], ["Co", "16l", 0.1176, 0.6176, 0.323], ["Si", "4d", 0, 0.5, 0], ["Si", "16l", 0.1779, 0.6779, 0.1293]], "relaxed_in": "r²SCAN", "starting_structure": "a calculated one from the Materials Project"}, "values": {"mean_charges_e": {"La": 1.57, "Co": -0.22, "Si": 0.04}, "charges_of_unlike_sites_e": {"Co1": -0.13, "Co2": -0.31}, "mean_basin_volumes_Å3": {"La": 19.0, "Co": 11.7, "Si": 12.5}}, "ground_state": {"method": "r²SCAN", "program": "our DFT code", "energy_above_hull_meV_per_atom": 33, "magnetic_order": "ferromagnetic"}, "run_times": {"this_property": ["Our DFT code, r²SCAN single point with Bader charges (28 atoms, 400 k-points, spin-polarised): 3.7 min on 16 vCPUs (Intel Xeon)."]}}